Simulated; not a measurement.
{"step": "SiOCH(CH3)2* → CH3CH(CH3)O* + Si*", "face": "C54-TiSi₂(131)", "about": "Part of a network of reactions for the thermal atomic layer deposition of TiSi2 on itself. The slab was cut from the crystal at rev-vdW-DF2's lattice (a = 4.805, b = 8.267, c = 8.541 Å), and is 7.5 Å thick, with its lowest 50% of atoms held and Si and Ti outermost. In rev-vdW-DF2 its surface energy is 10% above that of the lowest face that was tried, (111), at chemical potentials midway between those of the film's equilibria with its two neighbouring solids. In rev-vdW-DF2's tests of this slab with Cl, CO and an adatom, a finer k-mesh than the energies' moved an energy of adsorption by up to 0.01 eV (0.8%), a wider cell (where the site was the same) by 0.008 eV (0.5%), and more held layers by 0.01 eV (0.7%), where the percentages are of those energies' mean size. By rev-vdW-DF2's static energies this ending would take up more Si even at the film's Si-poor limit, so a lone fragment here binds to a face that would probably be partly covered. The film is taken to be this form of the crystal, though it may grow in another, or be amorphous.", "method": "Plane-wave PAW DFT in our DFT code. rev-vdW-DF2 made the structures and vibrations, from starts that learned potentials proposed, and r²SCAN+rVV10, optB88-vdW and RPBE are single points on those structures. optB88-vdW is close kin to rev-vdW-DF2, so their agreement shows little, and RPBE has no dispersion, so it binds large fragments too weakly. A star marks what is adsorbed. Each fragment is alone in its cell on a clean face, where a film that grows is crowded and rough. Energies are electronic, with no zero-point energy unless they say so. The slab is Ti24Si48, with its lowest 36 atoms held, in a cell of 1.11 nm² by 25 Å, with a dipole correction. Its k-mesh is 2×2 shifted for structures and 3×3 shifted for energies, which are extrapolated from a Gaussian smearing of 0.2 eV. Each energy had a search for lower electronic states. rev-vdW-DF2's also tested for a magnet, and the other methods have spin only where it found one. Wavenumbers are with the slab held still, so by the reduced mass the stretch of a bond to one of its atoms is too low, by up to about half where that atom is much the lighter. Reactants and products are each at their lowest found, and apart, from runs that aren't among those timed here. Atoms count as bonded within 1.22 times the sum of their covalent radii plus 0.1 Å, and hollows of different stacking aren't told apart.", "search": "The learned potential PET-MAD began 18 scans and 40 guesses with the bonds half made, and refined the lowest, which it also tried at 24 other places. Another learned potential climbed from 32 copies of the lowest tops. DFT tried 4 of the lowest paths, and a lower one may exist. Moves between sites and conformers are taken to be faster than the step. One calculator jumped between all these structures, which is the likely cause of any warning on its trajectory's energy.", "known_errors": ["Against 15 barriers of small molecules on Ru, Rh, Ir and NiAl, derived from measurements (three are those of functionals that match molecular beams, one of them RPBE), the mean absolute error was 0.41 eV (46% of the mean size) in rev-vdW-DF2, 0.50 (55%) in r²SCAN+rVV10, 0.35 (39%) in optB88-vdW and 0.16 (18%) in RPBE. On average rev-vdW-DF2 put the 7 from the gas 0.56 eV (77%) too low, the 5 splittings on the surface 0.29 eV (31%) too low and the 3 recombinations 0.28 eV (22%) too high. In rev-vdW-DF2, 29 differences between them of over 0.2 eV (0.87 on average) were 58% off, and 86% had the right sign. So rev-vdW-DF2 missed our pass mark (0.2 eV and 25%, with differences under 50% off and 85% right in sign). RPBE met it. Trends between faces are barely tested. No measured case had a halogen, a precursor or a large ligand, or was on Mo or a silicide.", "A random 162 steps were searched again on PET-MAD alone, about three times as hard and from another seed. In rev-vdW-DF2 its top was over 0.1 eV lower (about 14% of a typical barrier) in 24, and that much higher in 11. Only 10 of the lower ones were converged saddles that lead to the products, and those were at most 0.5 eV lower.", "As a test of the program alone, VASP made r²SCAN+rVV10 single points on the same structures for 1099 steps of smaller fragments without spin. Its barriers differed from our DFT code's by a mean 0.004 eV (0.6% of their mean size), and by at most 0.03."], "outcome": "The top is a saddle that was converged on DFT's forces, with a negative curvature along its mode. DFT relaxations from its two sides gave the structures before and after it. Those could stop at 0.05 eV/Å, so either may be a shelf and no true minimum.", "top_above_the_reactants_eV": {"rev-vdW-DF2": 0.12, "r²SCAN+rVV10": 0.18, "optB88-vdW": 0.11, "RPBE": 0.08, "range": "0.10 eV, 82% of their mean size (0.07 eV without RPBE)"}, "reaction_energy_eV": {"rev-vdW-DF2": -0.45, "r²SCAN+rVV10": -0.44, "optB88-vdW": -0.46, "RPBE": -0.62, "range": "0.18 eV, 37% of their mean size (0.02 eV without RPBE)", "signs": "agree"}, "rates": {"about": "By transition-state theory, at kT/h over the highest in free energy of the top and the two sides, with no tunnelling, diffusion or count of equivalent paths. Where two fragments meet, a constant is per site, and is to be multiplied by both coverages. The adsorbate's atoms vibrate harmonically on a rigid slab, with imaginary modes and those under 50 cm⁻¹ raised to that, which understates the entropy of what is loosely bound.", "°C": [200, 300, 400], "forward": {"rev-vdW-DF2_zero_point_change_to_the_top_eV": -0.02, "rev-vdW-DF2_prefactor_over_the_top_at_300_°C_per_s": "7.8e+12", "log10_rate_constant_per_s": {"rev-vdW-DF2": [11.8, 12.0, 12.2], "r²SCAN+rVV10": [11.2, 11.5, 11.7], "optB88-vdW": [11.9, 12.1, 12.2], "RPBE": [12.2, 12.4, 12.5], "range": [1.0, 0.9, 0.8], "range_without_RPBE": [0.7, 0.6, 0.5]}}, "backward": {"rev-vdW-DF2_zero_point_change_to_the_top_eV": -0.02, "rev-vdW-DF2_prefactor_over_the_top_at_300_°C_per_s": "3.7e+12", "log10_rate_constant_per_s": {"rev-vdW-DF2": [6.7, 7.7, 8.5], "r²SCAN+rVV10": [6.1, 7.3, 8.1], "optB88-vdW": [6.6, 7.7, 8.4], "RPBE": [5.3, 6.6, 7.5], "range": [1.4, 1.1, 1.0], "range_without_RPBE": [0.6, 0.4, 0.4]}}}, "in_rev-vdW-DF2": {"apart": {"SiOCH(CH3)2*": "O to 1 Ti; Si to 3 Si and 2 Ti", "CH3CH(CH3)O*": "O to 1 Ti", "Si*": "Si to 3 Si and 2 Ti"}, "along_the_path": {"before": {"eV_against_the_top_on_the_structures_mesh": -0.11, "parting_O11–Si12_Å": 1.84, "bonded": "O to 1 Ti; Si to 3 Si and 2 Ti"}, "top": {"eV_against_the_top_on_the_structures_mesh": 0.0, "parting_O11–Si12_Å": 2.25, "bonded": "O to 1 Ti; Si to 3 Si and 2 Ti"}, "after": {"eV_against_the_top_on_the_structures_mesh": -0.29, "parting_O11–Si12_Å": 3.19, "bonded": "O to 1 Ti; Si to 3 Si and 2 Ti"}}, "at_the_top": {"bonds_to_the_slab_Å": {"O11–Ti(s)": [1.89], "Si12–Si(s)": [2.4, 2.46, 2.62], "Si12–Ti(s)": [2.77, 2.89]}, "own_bonds_Å": {"C1–C5": 1.52, "C5–C7": 1.52, "C5–O11": 1.44, "O11–Si12": 2.25}, "bader_charge_e": -0.46, "bader_charges_e": {"C1": 0.02, "C5": 0.49, "C7": 0.02, "O11": -1.15, "Si12": 0.15}, "work_function_eV": {"clean": 4.38, "with_it": 4.14}, "d_band_centre_of_the_bonded_atoms_when_clean_eV": 0.95, "largest_move_of_a_slab_atom_Å": 0.17, "wavenumbers_cm-1": "185i 41 56 59 132 147 231 231 256 282 292 400 419 491 828 904 914 931 1091 1118 1149 1313 1315 1345 1361 1424 1427 1436 1449 2903 2931 2937 3001 3007 3014 3020", "structure_Å": "C1 0.00 0.00 3.42; H2 0.83 -0.29 2.76; H3 0.29 -0.21 4.46; H4 -0.87 -0.63 3.17; C5 -0.33 1.47 3.25; H6 -1.18 1.75 3.90; C7 0.85 2.39 3.54; H8 1.16 2.28 4.59; H9 0.59 3.44 3.37; H10 1.71 2.13 2.90; O11 -0.77 1.72 1.90; Si12 -2.84 1.12 1.25; Ti(s) -0.35 1.99 0.08; Si(s) -1.80 0.04 -0.70; Si(s) -4.66 1.25 -0.63; Si(s) -3.00 3.16 -0.01; Ti(s) -3.95 -1.09 0.01"}}, "run_times": ["a search for a fragment's poses with the learned potential PET-MAD (84 atoms): 854 s on 16 vCPUs (AMD EPYC).", "a search for a step's saddles with the learned potential PET-MAD (84 atoms): 1,068 s on 16 vCPUs (Intel Xeon).", "rev-vdW-DF2 search for a saddle and its ends in our DFT code, with the learned potential PET-MAD choosing the steps, 2 runs (84 atoms): 253 to 1,870 s each on 16 vCPUs (AMD EPYC, Intel Xeon).", "rev-vdW-DF2 relaxation of a slab in our DFT code (72 atoms): 31 s on 16 vCPUs (AMD EPYC).", "rev-vdW-DF2 single point on a slab in our DFT code, with a search for lower electronic states, 3 runs (72 to 84 atoms): 14 to 392 s each on 16 vCPUs (AMD EPYC, Intel Xeon).", "r²SCAN+rVV10 single point on a slab in our DFT code, with a search for lower electronic states, 2 runs (72 to 84 atoms): 104 to 140 s each on 16 vCPUs (AMD EPYC, Intel Xeon).", "optB88-vdW single point on a slab in our DFT code, with a search for lower electronic states, 2 runs (72 to 84 atoms): 31 to 75 s each on 16 vCPUs (AMD EPYC, Intel Xeon).", "RPBE single point on a slab in our DFT code, with a search for lower electronic states, 2 runs (72 to 84 atoms): 40 to 55 s each on 16 vCPUs (Intel Xeon).", "searches for saddles and their ends with a learned potential, and not DFT (84 atoms): 6 s on one shared H100.", "rev-vdW-DF2 force constants of an adsorbate by finite differences in our DFT code, 2 runs (84 atoms): 600 to 1,668 s each on 16 vCPUs (AMD EPYC, Intel Xeon)."]}